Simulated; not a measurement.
{"film": "amorphous Ga–Zn oxide (Ga:Zn = 1:1)", "defect": "an oxygen vacancy", "method": "Plane-wave PAW DFT in VASP 6.6.1, with the potentials In_d, Ga_d_GW, Zn, O and H, at 450 eV, in a periodic amorphous cell of about 72 metal atoms, made self-consistent at the one k-point (¼, ¼, ¼). Each run begins with a rough one in PBEsol, which in a charged cell gives a BRMIX warning, as it starts from neutral atoms. Every run is a single point at a structure that r²SCAN relaxed in our DFT code, in a cell that a learned potential had quenched. A defect's structure is a minimum from a search about one site. It needn't be the lowest there, nor its charge the stable one. The cell has one defect for about 100 O, and a uniform background cancels any charge. Its O are matched to the perfect film's by the least movement, which also names any vacant site, and a distance from the defect is from the nearest of that site and its H. r²SCAN and LAK are meta-GGAs, and HSE06 is a screened hybrid. A shift is a core electron's binding energy, as XPS sees it, less its element's mean in the perfect cell. An initial-state shift has no hole, and is that of the depth of r²SCAN's 1s level, for the metals too. A shift with the hole comes from the cost in total energy of taking an electron from one atom's O 1s, In 3d, Ga 2p or Zn 2p shell and out of the cell, while the valence electrons relax, without spin, and the atoms and the other core electrons are held. That cost less the 1s level's depth is set against its mean over eight O, or two atoms of that metal, drawn at random from the perfect cell, and the difference is added to the initial-state shift. A defect's cell is aligned with the perfect one on the levels of the half of the atoms that lie furthest from the defect. The atoms described are any hydroxyl's O, the nearest metal to any H on metal and, where electrons are trapped, the nearby metal or pair of metals whose spheres gain most s electrons in r²SCAN. Beside an H, those must also match the metals that hold the electrons in our DFT code. If that leaves no O or no metal, the most changed one is added, which is that within 4 Å whose 1s level the defect moves most, up or down. In, Ga and Zn count as bonded to O within 2.65, 2.35 and 2.5 Å, and to H within 2.45, 2.2 and 2.25, and H to O within 1.3.", "film's_making": "The film is modelled by 8 cubic, periodic and stoichiometric cells of 162 atoms, with no surface and no hydrogen of their own. A learned potential cooled each from a melt, at 10 K/ps from 1,900 to 700 K, at no pressure. r²SCAN relaxed the cells to zero pressure, though a cube keeps a shear stress of about 1 GPa, and aged them: it put a vacancy (neutral, and +2) or a proton at each O, or a hydride beside each metal atom, relaxed, undid that and relaxed again, and kept any form that was over 0.04 eV lower with no O–O or metal–metal bond. A wider search can still find lower ones. A sputtered or ALD film isn't made so, and its structure may differ.", "known_errors": "An initial-state shift can have the wrong sign beside a defect: in our first 450 or so defects, r²SCAN's hole added 0.4 to 1.0 eV at a hydroxyl, and took 0.3 to 1.0 eV from a metal with trapped electrons, 0.2 ± 0.1 from a hydride's metal and 0.1 ± 0.2 from an O beside a vacancy. Beside a charged defect that was alone, with no free carriers, the shifts would be roughly 0.2 eV higher for each positive charge and lower for each negative one, which can be 100% of them, and that isn't added. The few drawn atoms leave the zero of the shifts with a hole unsure by about 0.04 eV, or 8% of a shift of 0.5 eV. In five defects' cells, a cutoff of 600 eV or four k-points moved r²SCAN's shifts by at most 0.01 eV, or 2% of their mean size. Between gases, such shifts were within about 5% of those of PySCF with all electrons, though each metal had only two or three gases. No larger cell was tried, and no second code has repeated a film.", "lab_check": "Against hydroxyls' measured O 1s shifts in eight crystalline hydroxides and oxyhydroxides, r²SCAN's were 14% (0.16 eV) off on average, mostly too small, which passes our bar of 25%. LAK's and HSE06's were 12% off. In amorphous InGaZnO₄, ZnGa₂O₄ and ZnAl₂O₄, seven separations of O 1s from a metal's line, less the same in that metal's own oxide, were 92% (0.23 eV) off in r²SCAN, which misses that bar, though the sources themselves scatter by 0.1 to 0.3 eV. The shifts of metal–metal bonds in GaSe and InSe had the right sign and were 33% too small, but are too few for a test. No shift at a vacancy or a hydride was checked.", "series": "XPS shifts: oxygen vacancies in amorphous Ga–Zn oxide (Ga:Zn = 1:1)", "cell": {"name": "cell 4, site 106", "atoms_with_no_defect": "Ga36 Zn36 O90", "side_Å": 12.64, "film's_density_g/cm³": 5.17}, "charge": "+2", "metals_about_the_vacant_site_in_the_perfect_film": "GaZn3", "atoms_within_4_Å_of_the_defect_or_described_below,_by_their_numbers_in_this_cell,_xyz_in_Å": "the vacant site: 0.00 0.00 0.00; O 120: -0.80 -1.74 0.23; Ga 0: -2.02 -0.49 0.82; O 97: -1.69 1.20 1.60; O 73: 2.38 -0.76 -0.88; Zn 69: 0.98 -0.75 -2.40; Zn 39: 0.27 -2.11 1.83; Zn 38: 2.56 -0.15 1.24; O 155: -1.85 2.06 -1.27; O 128: 0.44 -0.55 2.99; Zn 50: -0.85 2.95 0.06; O 95: 0.45 1.11 -2.88; Ga 3: -0.68 0.86 3.17; O 106: 2.18 -2.12 1.44; O 125: -3.38 -0.39 -0.34; Zn 58: -2.88 0.52 -1.91; O 149: 0.11 -2.48 -2.60; O 122: 2.60 1.61 1.92; O 104: 0.96 3.43 -0.81; Ga 1: -1.70 -3.25 -0.49; O 93: -1.76 -0.46 -3.34; Ga 8: 2.96 -2.43 -0.27; Ga 6: 1.50 2.54 -2.45; O 74: -2.86 -1.33 2.31", "about_this_form": ["A wider search in r²SCAN has since found a lower form at this site and charge.", "The film doesn't go back once this defect is undone, so its changes include a lasting rearrangement."], "atoms": [{"line": "O 1s of atom 97", "is": "the most changed O within 4 Å", "neighbours_(and_how_many_O_each_metal_has)": "Ga at 1.89 Å (4 O), Ga at 1.90 Å (4 O), Ga at 1.99 Å (4 O), Zn at 2.48 Å (4 O)", "from_the_defect_Å": 2.62, "in_the_perfect_film": "Ga at 1.87 Å (4 O), Ga at 1.88 Å (4 O), Ga at 2.07 Å (5 O)", "moved_from_there_Å": 0.11, "initial-state_shift_in_r²SCAN_eV": 1.33, "of_which_the_change_from_the_perfect_film_eV": 1.03, "shift_with_the_hole_eV": {"r²SCAN": 1.24, "LAK": 1.26, "HSE06": 1.31}}, {"line": "Zn 2p of atom 50", "is": "the most changed metal within 4 Å", "neighbours": "O at 1.89, 1.92, 2.06 and 2.48 Å; nearest metal Ga at 2.90 Å", "from_the_defect_Å": 3.07, "in_the_perfect_film": "O at 1.88, 1.91, 1.97 and 2.28 Å; nearest metal Ga at 2.87 Å", "moved_from_there_Å": 1.5, "initial-state_shift_in_r²SCAN_eV": 0.62, "of_which_the_change_from_the_perfect_film_eV": 0.59, "shift_with_the_hole_eV": {"r²SCAN": 0.65, "LAK": 0.66, "HSE06": 0.68}}], "other_atoms_within_4_Å": {"columns": "the atom (and its neighbours), its distance from the defect in Å, its initial-state shift in r²SCAN, and the change in that from the perfect film, in eV", "rows": ["O 120 (Ga2Zn) 1.93 0.56 0.66", "Ga 0 (4 O, was 5 O) 2.23 0.42 0.51", "O 73 (GaZn3) 2.65 0.10 0.15", "Zn 69 (4 O, was 5 O) 2.70 0.02 -0.01", "Zn 39 (4 O) 2.80 0.07 -0.20", "Zn 38 (4 O, was 5 O) 2.85 0.29 0.12", "O 155 (GaZn2) 3.05 -0.50 -0.03", "O 128 (GaZn2, was GaZn3) 3.07 0.01 -0.07", "O 95 (Ga2Zn, was Ga2Zn2) 3.12 -0.28 -0.49", "Ga 3 (4 O) 3.35 -0.09 0.10", "O 106 (Ga2Zn2) 3.37 0.56 0.11", "O 125 (GaZn2) 3.42 -0.32 0.30", "Zn 58 (4 O) 3.49 -0.18 0.43", "O 149 (Ga2Zn) 3.59 0.15 0.08", "O 122 (GaZn2) 3.61 -0.49 -0.41", "O 104 (Ga2Zn2, was Ga2Zn) 3.65 0.82 0.39", "Ga 1 (4 O) 3.70 0.09 -0.33", "O 93 (Ga2Zn2, was Ga2Zn) 3.81 0.10 0.57", "Ga 8 (4 O) 3.83 0.07 0.04", "Ga 6 (4 O) 3.84 0.19 0.20", "O 74 (Ga3) 3.91 0.58 0.31"]}, "initial-state_shifts_in_r²SCAN_of_the_cell's_89_O": {"mean_change_from_the_perfect_film_of_the_13_within_4_Å_eV": 0.2, "greatest_eV": {"here": 1.33, "at_the_same_sites_in_the_perfect_film": 1.13}, "number_over_+0.8_eV": {"here": 2, "at_the_same_sites_in_the_perfect_film": 2}}, "rough_addition_to_the_shifts_beside_the_defect_if_it_were_alone,_with_no_background_or_free_carriers,_as_a_point_charge_in_the_film's_calculated_static_permittivity_eV": 0.49, "mean_seconds_for_one_hole_on_16_vCPUs,_with_the_last_two_starting_from_r²SCAN's_orbitals": {"the start in PBEsol": 231, "r²SCAN": 300, "LAK": 325, "HSE06": 2520}, "run_times": ["r²SCAN ground state, with core levels and field gradients, in VASP, 2 runs (161 to 162 atoms): 352 to 462 s each on 16 vCPUs (AMD EPYC, Intel Xeon).", "single points with a core hole in r²SCAN, then LAK, then HSE06, in VASP, 2 runs (161 atoms): 2,457 to 4,300 s each on 16 vCPUs (AMD EPYC).", "LAK ground state, with core levels and field gradients, in VASP (161 atoms): 577 s on 16 vCPUs (Intel Xeon).", "HSE06 ground state, with core levels and field gradients, in VASP (161 atoms): 2,758 s on 16 vCPUs (AMD EPYC)."]}